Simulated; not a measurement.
{"formula": "Ca4Al2Si2O11", "space_group": "C2", "property": "band gap", "method": {"name": "HSE06, without phonons or spin–orbit coupling, but for the values that name the coupling", "program": "dft"}, "notes": ["Coordinates of k are in the reciprocal axes of the conventional cell."], "structure": {"cell": {"a": 9.146, "b": 5.206, "c": 9.126, "beta": 109.53}, "sites": [["Ca", "2a", 0, 0, 0], ["Ca", "2b", 0, 0.5685, 0.5], ["Ca", "4c", 0.2382, 0.5062, 0.2215], ["Al", "4c", 0.1277, 0.507, 0.8793], ["Si", "4c", 0.1095, 0.0158, 0.3389], ["O", "2a", 0, 0.5335, 0], ["O", "4c", 0.0163, 0.7932, 0.7536], ["O", "4c", 0.0203, 0.2895, 0.2811], ["O", "4c", 0.1662, 0.9541, 0.5194], ["O", "4c", 0.2248, 0.225, 0.9906], ["O", "4c", 0.2483, 0.9958, 0.2623]], "relaxed_in": "r²SCAN", "starting_structure": "a calculated one from the Materials Cloud three-dimensional crystals database, as copied in the data set Massive Atomic Diversity"}, "values": {"band_gap_eV": 6.57, "gap_type": "direct", "valence_top_at": "Γ", "conduction_bottom_at": "Γ", "least_direct_gap_eV": 6.57, "band_gap_with_spin_orbit_eV": 6.57}, "ground_state": {"method": "r²SCAN", "program": "dft", "energy_above_hull_meV_per_atom": 34, "band_gap_eV": 5.57, "magnetic_order": "none"}, "notes_on_the_results": {"notes": ["The valence bands are as high at a point near k = (0, 0.06, 0.5), to within 0.01 eV.", "Spin–orbit coupling doesn't change the gap in r²SCAN on this structure, and so is taken not to change HSE06's."], "on_the_method": {"known_error": "In our tests on 19 crystals other than halides to which it gave over 6 eV, HSE06 missed the measured gap, mostly an edge of absorption, by 0.65 eV on average, and was usually too narrow."}}, "run_times": {"this_property": ["HSE06 single point with band energies (19 atoms, 24 k-points, bands at 1 k-point): 46 s on 16 vCPUs (AMD EPYC).", "r²SCAN+SOC single point with band energies (19 atoms, 64 k-points, with a search for the band edges): 5.7 min on 16 vCPUs (Intel Xeon).", "Together these used 1.7 vCPU-hours.", "Of these, the runs added for a study of the band edges with spin–orbit coupling used 90 vCPU-minutes."]}}